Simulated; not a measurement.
{"material": "amorphous Si₆₀Al₄₀ oxynitride with 32% N", "nominal_atomic_percent": {"Al": 15.68, "N": 19.46, "O": 41.35, "Si": 23.51}, "how_its_cells_were_made": "The learned potential PET-MAD-S 1.6 cooled 6 melts of about 102 atoms (starting temperature 4100 to 4300 K) at 89 to 95 K/ps, with its pressure corrected to DFT's, to 45% of their starting temperature, and then to 300 K in a few ps. VASP, in r²SCAN+rVV10 without spin, then relaxed each glass's atoms and volume at 0 K. Springs kept the hot anions from pairing. So fast a quench leaves more disorder than a real glass has, and the composition may really crystallise or unmix.", "cell": "Number 4 of 6. One cell's values scatter about the glass's.", "atoms_in_the_cell": {"Al": 16, "N": 20, "O": 42, "Si": 24}, "structure": {"method": "A learned potential's quench, last relaxed in r²SCAN+rVV10 by our DFT code.", "cubic_cell_side_angstrom": 10.716, "positions_angstrom": {"Al": [[1.99, 0.48, 7.98], [3.67, 9.77, 9.7], [8.34, 0.86, 4.81], [10.15, 8.91, 5.89], [2.73, 8.68, 6.63], [9.94, 5.89, 5.37], [7.27, 5.6, 4.89], [8.01, 8.54, 10.26], [8.01, 5.22, 10.71], [4.21, 4.83, 5.35], [6.92, 0.23, 10.48], [5.25, 10.66, 5.73], [3.09, 2.37, 10.7], [1.31, 3.36, 1.71], [4.89, 5.25, 0.61], [3.79, 2.99, 2.65]], "N": [[3.87, 3.04, 4.73], [5.64, 2.63, 2.84], [3.7, 8.37, 0.26], [6.02, 7.07, 4.91], [1.72, 1.22, 6.15], [4.66, 5.71, 9.56], [6.47, 1.6, 5.52], [3.44, 0.94, 9.56], [6.89, 1.91, 0.36], [2.0, 4.89, 8.44], [2.78, 9.59, 8.14], [6.63, 9.59, 6.44], [1.08, 3.04, 10.5], [5.98, 8.6, 2.32], [6.45, 7.56, 10.44], [7.55, 5.64, 8.97], [4.34, 3.46, 0.8], [9.06, 5.18, 3.86], [4.59, 6.23, 2.2], [2.54, 1.88, 1.84]], "O": [[2.66, 6.98, 6.78], [0.4, 5.71, 10.39], [1.11, 8.22, 0.06], [4.15, 1.33, 6.91], [8.28, 0.8, 7.09], [8.62, 8.07, 2.76], [3.99, 0.47, 4.61], [0.55, 7.16, 8.24], [1.22, 9.36, 5.7], [1.02, 0.52, 3.57], [6.09, 1.54, 8.37], [2.54, 4.47, 2.38], [0.54, 0.93, 8.82], [10.04, 4.43, 8.32], [5.4, 10.05, 10.57], [0.66, 5.41, 6.13], [4.34, 8.96, 5.87], [0.77, 0.43, 0.77], [7.74, 3.35, 7.47], [6.56, 4.55, 0.84], [7.02, 6.07, 2.99], [7.75, 10.51, 3.53], [8.95, 6.05, 1.18], [8.44, 5.51, 6.37], [9.85, 7.53, 5.0], [7.64, 9.95, 9.13], [9.91, 10.64, 5.24], [5.8, 7.34, 7.65], [6.04, 4.32, 4.98], [9.39, 1.34, 10.63], [2.03, 7.07, 2.23], [8.97, 2.49, 4.6], [4.37, 4.86, 7.03], [2.3, 9.64, 2.08], [8.5, 2.92, 2.12], [8.92, 3.78, 10.45], [9.46, 7.82, 9.93], [9.21, 9.03, 7.31], [3.23, 5.9, 4.43], [3.94, 3.21, 8.89], [0.15, 3.39, 2.92], [7.85, 9.78, 0.9]], "Si": [[0.83, 0.2, 5.13], [7.11, 1.95, 7.12], [7.58, 9.3, 2.49], [5.67, 2.76, 4.49], [0.21, 7.25, 9.84], [4.46, 1.74, 8.47], [7.92, 9.94, 7.49], [5.72, 7.1, 3.17], [8.47, 2.51, 0.55], [0.62, 4.42, 9.4], [8.6, 6.42, 2.66], [9.35, 3.49, 3.39], [3.73, 4.81, 8.48], [3.04, 5.97, 2.85], [3.24, 1.62, 5.49], [8.47, 4.75, 7.88], [2.29, 8.29, 1.16], [6.08, 6.55, 9.05], [5.74, 8.12, 6.23], [5.94, 3.01, 1.23], [5.34, 8.53, 0.65], [0.26, 1.41, 10.3], [1.45, 6.11, 7.33], [1.71, 0.42, 2.1]]}}, "density": {"method": "The volume that VASP's r²SCAN+rVV10 gave after the learned potential's quench.", "known_error": "It was 4% from the measured density (root mean square) in 45 oxide glasses and dense films.", "g_per_cm3": 2.78}, "thermal_conductivity": {"method": "Calculated by the harmonic theory of Allen and Feldman, in r²SCAN+rVV10 without spin, by our plane-wave PAW DFT code. That relaxed the cell's atoms again at its volume, to 0.003 eV/Å, and found its force constants by perturbation theory, at 500 eV and Γ. They were interpolated to 4×4×4 wavevectors, with the long-ranged forces of the Born charges. A mode's diffusivity sums its couplings to the others by the heat flux, and we gave that sum's delta function a Gaussian's standard deviation of 1.6 meV, which is four spacings of the lower half of the modes. The modes have Bose–Einstein statistics, and the structure is frozen at every temperature. Anharmonicity, the long free paths of sound waves, any electrons' heat and a film's interfaces are left out.", "known_error": "It usually reads low, and it failed its check on films. For about 55 bulk oxide glasses at room temperature, it gave a median 0.8 of the measured value, and 0.65 to 1.1 for eight in ten. About a quarter of those were measured as diffusivities, which we multiplied by our own heat capacities. For 19 oxide and nitride films the median was 0.8 too, but that range was 0.5 to 1.6, and it predicted the changes between one laboratory's films no better than assuming none. In–Zn and In–Ga–Zn oxides read 0.45 to 0.75, and no oxide of Hf or Zr could be checked. Other temperatures are nearly unchecked, and the cold values can be much lower still, as Si₃N₄'s was at 100 K.", "at_300_k_w_per_m_k": 1.16, "along_x_y_and_z_at_300_k_w_per_m_k": [1.05, 1.16, 1.27], "by_temperature_w_per_m_k": {"100 K": 0.493, "150 K": 0.742, "200 K": 0.925, "250 K": 1.06, "300 K": 1.16, "400 K": 1.3, "500 K": 1.38, "600 K": 1.44}}, "dielectric_response": {"method": "Perturbation theory in r²SCAN+rVV10 by our DFT code, on a shifted 2×2×2 mesh, with the ions' part from the harmonic modes at Γ. One soft mode can dominate that part in a cell.", "known_error": "These weren't themselves checked against measurements. In 356 oxide cells both constants were a median 2% above those of a method in VASP, whose static constant erred by about 25% against measured oxides. That one was 1.6 to 1.8 times too high for five of nine films with much La or Zr, and only 0.4 to 0.6 of the four highest measured constants, those of Nb₂O₅, SrTa₂O₆, LaLuO₃ and a bismuth borate.", "electronic_dielectric_constant": 2.94, "static_dielectric_constant": 6.58, "mean_born_charges_e": {"Al": 2.69, "N": -2.14, "O": -1.84, "Si": 3.2}}, "run_times": ["r²SCAN+rVV10 relaxation, perturbation theory with a field and Allen–Feldman sums in our DFT code (102 atoms): 430 s on 16 vCPUs (AMD EPYC)."]}